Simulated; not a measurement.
{"formula": "ZnInGaO4", "space_group": "R3m", "property": "surface energy and band edges", "of": {"face": "(1 0 -1 4)", "terminations": ["O (out of ZnO), with In at 0.44 Å beneath it as cut", "Zn (out of ZnO), with 2 O at 1.06 Å beneath it as cut"]}, "method": {"name": "r²SCAN on a slab", "program": "dft"}, "notes": ["The cut shares one plane's atoms unevenly between the two sides, and a face that ends in a whole plane can have very different values.", "The slab's two sides differ, so its energy and stress are their means, and any pair of numbers is in the order of the terminations.", "The slab is bare and stoichiometric. A learned potential (PET-OMat) chose its cut.", "The remaining notes are on the crystal's structure and ground state.", "The gap of an oxide of Zn, Cd, In or tetravalent Sn in r²SCAN is often half the real one."], "caution": "Some of these results are doubtful; see the notes after them.", "values": {"mean_surface_energy_J_per_m2": null, "ionisation_energy_eV": null, "electron_affinity_eV": null}, "structure": {"cell": {"a": 3.311, "c": 25.763}, "sites": [["Zn", "3a", 0, 0, 0], ["In", "3a", 0, 0, 0.2157], ["Ga", "3a", 0, 0, 0.4316], ["O", "3a", 0, 0, 0.0978], ["O", "3a", 0, 0, 0.3553], ["O", "3a", 0, 0, 0.5074], ["O", "3a", 0, 0, 0.9235]], "relaxed_in": "r²SCAN", "starting_structure": "a calculated one from the Materials Project", "slab": {"atoms": 42, "thickness_A": 15.7, "surface_cell": {"a": 3.31, "b": 9.4, "gamma": 90.0}}}, "ground_state": {"method": "r²SCAN", "program": "dft", "energy_above_hull_meV_per_atom": 22, "magnetic_order": "none"}, "notes_on_the_results": {"notes": ["As cut, the slab has an electric field inside, from a polar cut or from charge that passes between its sides, and it wasn't relaxed. Another termination of this face needn't have one. Such a field tilts a slab's levels, and makes its energy depend on its thickness. So its figures are unreliable, and none is given as a value.", "The cut breaks 6.4 In–O (2.19 Å), 6.4 Zn–O (1.97 to 1.99 Å) and 3.2 Ga–O (1.91 Å) bonds per nm², for the two new faces together."], "on_the_method": {"known_error": "None applies, since it gives no value."}}, "run_times": {"this_property": ["The learned potential PET-OMat, first guess at the structure, which DFT may not use (7 atoms): 10 s on 4 vCPUs (AMD EPYC).", "The learned potential PET-OMat, screening and relaxations of candidate slabs, 6 runs (at most 128 atoms): from 26 s (1 face) to 4.4 min (13 faces) on 16 vCPUs, summing to 8.2 min.", "r²SCAN single point, 16 runs: from 33 s (21 atoms, 289 k-points, cell with vacuum) to 16 min (84 atoms, 63 k-points, cell with vacuum) on 16 vCPUs (AMD EPYC), summing to 48 min.", "r²SCAN single point, 11 runs: from 5 s (7 atoms, 147 k-points) to 2.3 min (7 atoms, 2,737 k-points) on 4 vCPUs (AMD EPYC), summing to 7.4 min.", "r²SCAN relaxation in a fixed cell, 5 runs (cell with vacuum): from 2.2 min (49 atoms, 6 k-points, 4 steps) to 16 min (84 atoms, 30 k-points, 7 steps) on 16 vCPUs (AMD EPYC), summing to 29 min.", "r²SCAN single point with band energies, 2 runs (cell with vacuum): 4.2 min (77 atoms, 12 k-points, bands at 29 k-points) and 19 min (84 atoms, 63 k-points, bands at 16 k-points) on 16 vCPUs (AMD EPYC).", "r²SCAN single point with band energies, 2 runs (7 atoms, bands at 1 k-point): 3 s (100 k-points) and 5 s (121 k-points) on 4 vCPUs (AMD EPYC).", "HSE06 single point with band energies (7 atoms, 121 k-points, bands at 2 k-points): 43 s on 16 vCPUs (AMD EPYC).", "HSE06 single point, 2 runs (cell with vacuum): 11 min (49 atoms, 6 k-points) and 28 min (56 atoms, 12 k-points) on 16 vCPUs.", "Together these used 40 vCPU-hours.", "These runs were for 6 cuts of its faces together."]}}